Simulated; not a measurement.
{"formula": "K2ZrGe2O7", "space_group": "C2/c", "property": "spin–orbit splittings at the band edges", "method": {"name": "r²SCAN with spin–orbit coupling", "program": "dft", "known_error": "In our tests on 11 semiconductors with no atom heavier than tellurium, r²SCAN's split-off energies were typically 5% under the measured ones (in Carrier and Wei, arXiv:cond-mat/0403409), while its gaps are usually too narrow, and its spin splittings have had only one test against measurement (Sakano et al., arXiv:1205.3005)."}, "notes": ["The bands, and so the gap, were made self-consistent with spin–orbit coupling, with no atom moved.", "The crystal has an inversion, which with time reversal keeps every level twofold, so no band's spins are split.", "Coordinates of k are in the reciprocal axes of the conventional cell.", "The remaining notes are on the crystal's structure and ground state.", "The gap in r²SCAN is typically 20 to 30% too narrow, by our tests."], "structure": {"cell": {"a": 9.992, "b": 5.56, "c": 12.964, "beta": 105.21}, "sites": [["K", "8f", 0.1502, 0.2088, 0.6795], ["Zr", "4c", 0.25, 0.25, 0], ["Ge", "8f", 0.0363, 0.2811, 0.3781], ["O", "4e", 0, 0.1391, 0.25], ["O", "8f", 0.1221, 0.4488, 0.8716], ["O", "8f", 0.1268, 0.3404, 0.1022], ["O", "8f", 0.1319, 0.0599, 0.4587]], "relaxed_in": "r²SCAN", "starting_structure": "a measured one from the Crystallography Open Database"}, "values": {"r²SCAN_gap_without_the_coupling_eV": 4.82, "r²SCAN_gap_with_the_coupling_eV": 4.82, "valence_top_at": "near k = (0.02, 0.15, 0)", "conduction_bottom_at": "Γ", "valence_spin_splitting_meV": 0, "valence_spin_splitting_coefficient_α_eV_Å": 0, "conduction_spin_splitting_meV": 0, "conduction_spin_splitting_coefficient_α_eV_Å": 0}, "ground_state": {"method": "r²SCAN", "program": "dft", "energy_above_hull_meV_per_atom": 0, "magnetic_order": "none"}, "notes_on_the_results": {"notes": ["Without the coupling, neither edge is a threefold level that lies clear of the other bands, so no split-off energy is given."]}, "run_times": {"this_property": ["r²SCAN+SOC single point with band energies (24 atoms, 32 k-points, with a search for the band edges over many further k-points): 36 s on 16 vCPUs (AMD EPYC)."]}}